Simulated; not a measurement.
{"material": "amorphous SiO₂/largely crystalline HfO₂ with an oxide layer of 75% Rb and 25% Ti", "family": "dipole layers between amorphous silica and largely crystalline hafnia", "design": {"dopant": "Ti", "codopant": "Rb", "share": 75}, "added_cations_1e14_per_cm2": {"Rb": 5.44, "Ti": 1.81}, "method": "Learned potentials made this structure. NEP89 quenched the two films, and PET-MAD relaxed them, and then, with every mass set to 25 u, melted the middle of the stack at 5000 K, held it at 3200 K for 4.5 ps, cooled it to 1400 K in 9 ps and then to 100 K, and relaxed it. r²SCAN at 500 eV (PAW, Γ point, dipole correction) then relaxed it for up to 12 steps, towards 0.12 eV/Å. Atoms tagged 0 stayed where the potentials put them, and those tagged 2 moved as one body. The undoped stacks' and crystalline oxides' values were calculated beforehand in the DFT code, with the same PAW files. A threshold shift is the vacuum step of a blank, which is the same stack with a layer of HfO₂, less this stack's.", "check_against_measurements": "This method missed its check: for six elements, differences between mean shifts were 0.32 V off, where 0.25 was allowed and predicting no change gives 0.44. That supports a large change's direction, and not its size. The other quantities are unchecked. No measured shift was compared for Rb. Measured with Ti alone, in other stacks: about +0.25 V for 1 nm of its oxide (Maeng et al., Applied Physics Letters 96, 082905, 2010).", "limits": "There is no silicon channel, gate metal or fixed charge, and the layer was put at the interface by hand. The potentials have no explicit long-range electrostatics. PET-MAD's energies favour large dipoles more than r²SCAN's do, so it probably exaggerates differences between layers. The slab's free faces can set its gap. The melt's height is fixed by an assumed volume for each oxide, which the added thickness mostly repeats.", "note": "This is one small glass. Its step scatters from glass to glass by 0.6 to 1.2 V, depending on the layer, so only the mean of many is a prediction. A state's shares are as the DFT code divides it among the atoms, and another division would give other shares.", "zero_of_the_shifts": "The blank only adds HfO₂ to HfO₂, which should shift nothing, yet its vacuum step lies 0.26 ± 0.05 V from that of the stack with no layer, for an unknown cause. So the zero of these shifts is unsure by about that much, and those from the blank were mostly more negative than the measured ones.", "threshold_shift_of_all_cells_V": {"mean": -1.564, "standard_error": 0.106, "cells": 126, "mean_from_the_stack_with_no_layer": -1.302}, "r2SCAN": {"vacuum_step_hafnia_less_silica_eV": -0.849, "slab_gap_eV": 2.864, "highest_filled_state_shares": {"Si": 0.06, "O": 0.93, "Hf": 0.0, "Rb": 0.01, "Ti": 0.0}, "lowest_empty_state_shares": {"Si": 0.02, "O": 0.21, "Hf": 0.02, "Rb": 0.01, "Ti": 0.76}, "threshold_shift_V": -0.63, "largest_force_left_eV_per_angstrom": 0.078, "dopants": {"Rb": {"effective_coordination_number": 6.49, "oxygen_bond_angstrom": 2.917, "share_of_its_oxygens_on_Si": 0.65, "share_of_its_oxygens_on_Hf": 0.38}, "Ti": {"effective_coordination_number": 4.48, "oxygen_bond_angstrom": 1.889, "share_of_its_oxygens_on_Si": 0.4, "share_of_its_oxygens_on_Hf": 0.6}}, "Si_O_Si_bridges": 44, "oxygens_on_one_Si": 8, "O_O_bonds": 0}, "structure_from_the_learned_potentials": {"cell_angstrom": [10.5, 10.5, 29.0], "elements": "Si O Si O O O O O O Si O O Si O O O Si O O O Si O O O Si O O O O O Si O Si Si Si Si Si Si O O O O O Si Si O O O Si O O Si O Si Si O O Si O Si O O O O Si O O O O O Si O O Hf O O O O O O O O Hf Hf O Hf O O Hf O O O O O O O O O Hf Hf Hf Hf Hf Hf Hf O Hf O O O O O Hf Hf Hf Hf O O O Hf O O O Hf O O O Hf O O O O O Hf Hf O O O O Hf O Hf O O O Rb O Rb Ti Rb O O O O O Rb Rb Rb Ti", "tags": "001010011000010001111111000001010000111000110110110101100110010001101110211221221112112121212112221212111221111211212211222211222212122112121221111111111111111", "positions_angstrom": [[4.132, 8.754, 5.769], [2.688, 8.373, 5.067], [9.452, 9.705, 11.808], [7.721, 10.191, 6.13], [8.296, 8.555, 12.037], [3.812, 10.216, 6.377], [1.936, 1.716, 5.887], [2.315, 1.188, 10.79], [3.727, 8.884, 12.47], [5.612, 3.394, 6.481], [0.353, 2.418, 7.977], [10.269, 0.332, 6.483], [8.254, 7.881, 8.304], [9.412, 2.858, 10.161], [8.756, 3.938, 7.739], [3.432, 5.638, 8.187], [9.342, 2.672, 8.571], [4.599, 10.417, 9.956], [1.985, 7.032, 11.958], [4.317, 2.583, 10.054], [3.471, 7.636, 11.511], [5.855, 4.728, 10.278], [6.924, 2.312, 10.392], [1.139, 6.538, 9.643], [0.407, 1.832, 6.439], [3.043, 1.366, 8.157], [9.001, 9.326, 8.287], [4.945, 4.82, 6.058], [0.233, 7.231, 5.389], [0.183, 8.854, 11.066], [9.237, 6.753, 5.827], [3.362, 7.765, 9.878], [8.638, 3.799, 6.113], [2.546, 6.866, 8.812], [3.883, 5.871, 6.632], [1.753, 7.31, 5.914], [0.664, 7.28, 11.037], [4.228, 3.626, 13.651], [2.57, 0.45, 13.41], [9.83, 2.774, 5.612], [2.514, 5.866, 5.737], [5.71, 3.415, 8.085], [8.448, 2.278, 12.661], [2.232, 1.628, 12.368], [7.04, 8.724, 5.911], [5.434, 4.43, 12.863], [9.805, 10.339, 13.25], [8.46, 1.379, 8.093], [5.74, 3.217, 9.694], [8.798, 0.386, 10.887], [4.424, 7.41, 6.657], [8.328, 7.088, 11.345], [5.634, 8.903, 5.107], [5.796, 5.459, 11.713], [8.368, 1.973, 11.1], [9.16, 6.843, 7.45], [8.917, 5.226, 5.399], [3.63, 1.093, 9.713], [8.024, 7.288, 9.77], [3.354, 1.25, 6.588], [6.888, 8.104, 7.433], [9.844, 6.466, 11.562], [7.098, 3.296, 5.816], [4.581, 2.198, 6.077], [8.854, 0.055, 7.243], [3.248, 2.883, 12.546], [4.37, 9.79, 14.877], [1.863, 7.658, 7.534], [7.258, 6.112, 12.01], [4.683, 6.616, 11.745], [3.076, 9.459, 13.909], [8.114, 7.74, 5.164], [9.147, 1.511, 23.878], [6.746, 2.499, 15.437], [8.028, 5.034, 20.225], [6.338, 1.508, 23.929], [9.148, 5.013, 23.876], [5.084, 8.532, 19.853], [1.408, 3.259, 22.117], [3.903, 8.509, 23.88], [2.63, 8.547, 20.256], [8.065, 6.727, 18.207], [1.601, 4.662, 18.274], [10.442, 10.258, 23.505], [5.839, 3.578, 19.213], [3.963, 3.03, 19.832], [3.898, 1.516, 23.875], [8.32, 3.228, 18.148], [7.775, 1.51, 22.406], [6.287, 8.582, 16.684], [3.939, 6.758, 21.92], [0.454, 2.867, 18.863], [9.154, 8.511, 23.879], [6.544, 4.341, 16.372], [6.88, 0.442, 15.15], [3.895, 5.013, 23.88], [6.337, 5.009, 23.93], [3.933, 3.266, 21.92], [6.872, 4.966, 18.178], [5.192, 6.76, 23.505], [6.593, 8.212, 18.617], [2.527, 5.011, 22.404], [9.42, 3.499, 19.887], [9.347, 6.879, 19.793], [3.678, 6.869, 19.688], [6.658, 3.26, 22.116], [10.445, 6.76, 23.501], [2.959, 4.946, 20.275], [7.927, 8.408, 20.297], [2.73, 1.43, 20.262], [5.229, 1.259, 19.975], [9.184, 3.258, 21.922], [10.043, 2.406, 16.945], [6.759, 1.697, 18.842], [7.775, 5.01, 22.405], [3.836, 10.196, 19.702], [9.187, 10.258, 21.921], [1.088, 5.01, 23.927], [5.429, 6.364, 18.594], [9.137, 10.163, 19.603], [1.088, 1.509, 23.933], [6.344, 8.511, 23.931], [6.661, 10.259, 22.113], [5.188, 3.26, 23.503], [2.503, 6.466, 18.142], [5.911, 1.638, 17.048], [6.663, 6.761, 22.119], [5.195, 10.258, 23.504], [1.411, 10.26, 22.117], [3.938, 10.256, 21.922], [0.589, 4.137, 16.646], [9.188, 6.761, 21.919], [0.371, 1.329, 15.43], [2.53, 8.511, 22.406], [2.524, 1.51, 22.406], [8.304, 1.619, 20.274], [9.745, 0.671, 18.015], [1.414, 6.762, 22.111], [3.135, 3.438, 18.125], [10.438, 3.258, 23.506], [7.322, 10.201, 18.644], [7.78, 8.51, 22.407], [1.095, 8.508, 23.928], [0.07, 5.284, 19.597], [10.241, 8.54, 19.206], [2.997, 1.776, 16.082], [0.744, 2.217, 12.76], [0.921, 5.471, 14.229], [5.592, 10.182, 16.208], [10.392, 9.05, 16.16], [5.139, 2.438, 14.299], [8.784, 2.627, 15.262], [2.053, 8.496, 14.589], [3.376, 4.483, 14.638], [4.274, 10.206, 17.781], [5.921, 0.119, 12.39], [4.229, 6.748, 15.809], [1.735, 3.808, 10.021], [9.907, 1.594, 13.892]]}, "structure_after_r2SCAN": {"cell_angstrom": [10.5, 10.5, 29.0], "elements": "Si O Si O O O O O O Si O O Si O O O Si O O O Si O O O Si O O O O O Si O Si Si Si Si Si Si O O O O O Si Si O O O Si O O Si O Si Si O O Si O Si O O O O Si O O O O O Si O O Hf O O O O O O O O Hf Hf O Hf O O Hf O O O O O O O O O Hf Hf Hf Hf Hf Hf Hf O Hf O O O O O Hf Hf Hf Hf O O O Hf O O O Hf O O O Hf O O O O O Hf Hf O O O O Hf O Hf O O O Rb O Rb Ti Rb O O O O O Rb Rb Rb Ti", "tags": "001010011000010001111111000001010000111000110110110101100110010001101110211221221112112121212112221212111221111211212211222211222212122112121221111111111111111", "positions_angstrom": [[4.132, 8.754, 5.769], [2.688, 8.373, 5.067], [9.487, 9.643, 11.728], [7.721, 10.191, 6.13], [8.304, 8.539, 12.009], [3.812, 10.216, 6.377], [1.936, 1.716, 5.887], [2.437, 1.041, 10.766], [3.879, 8.64, 12.458], [5.612, 3.394, 6.481], [0.353, 2.418, 7.977], [10.269, 0.332, 6.483], [8.254, 7.881, 8.304], [9.426, 2.839, 10.166], [8.756, 3.938, 7.739], [3.432, 5.638, 8.187], [9.342, 2.672, 8.571], [4.719, 10.375, 9.784], [1.898, 6.974, 11.948], [4.365, 2.528, 10.042], [3.427, 7.444, 11.518], [5.959, 4.662, 10.26], [6.963, 2.245, 10.392], [1.142, 6.466, 9.611], [0.407, 1.832, 6.439], [3.043, 1.366, 8.157], [9.001, 9.326, 8.287], [4.945, 4.82, 6.058], [0.233, 7.231, 5.389], [0.159, 8.774, 10.935], [9.237, 6.753, 5.827], [3.362, 7.72, 9.906], [8.638, 3.799, 6.113], [2.546, 6.866, 8.812], [3.883, 5.871, 6.632], [1.753, 7.31, 5.914], [0.608, 7.2, 10.982], [4.432, 3.404, 13.645], [2.71, 0.216, 13.353], [9.83, 2.774, 5.612], [2.514, 5.866, 5.737], [5.71, 3.415, 8.085], [8.532, 2.168, 12.677], [2.396, 1.438, 12.351], [7.04, 8.724, 5.911], [5.607, 4.242, 12.84], [9.962, 10.2, 13.157], [8.46, 1.379, 8.093], [5.789, 3.156, 9.683], [8.843, 0.345, 10.84], [4.424, 7.41, 6.657], [8.272, 7.072, 11.323], [5.634, 8.903, 5.107], [5.783, 5.334, 11.707], [8.409, 1.92, 11.106], [9.16, 6.843, 7.45], [8.917, 5.226, 5.399], [3.711, 1.033, 9.659], [7.978, 7.271, 9.75], [3.354, 1.25, 6.588], [6.888, 8.104, 7.433], [9.774, 6.405, 11.504], [7.098, 3.296, 5.816], [4.581, 2.198, 6.077], [8.854, 0.055, 7.243], [3.458, 2.641, 12.555], [4.581, 9.591, 14.796], [1.863, 7.658, 7.534], [7.121, 6.206, 12.014], [4.446, 6.227, 11.721], [3.252, 9.25, 13.891], [8.114, 7.74, 5.164], [9.586, 1.178, 23.766], [7.047, 2.226, 15.295], [8.446, 4.72, 20.113], [6.777, 1.176, 23.816], [9.587, 4.68, 23.764], [5.483, 8.245, 19.66], [1.847, 2.927, 22.005], [4.342, 8.177, 23.767], [3.048, 8.214, 20.144], [8.476, 6.404, 18.068], [2.028, 4.331, 18.19], [10.881, 9.925, 23.393], [6.271, 3.24, 19.12], [4.393, 2.698, 19.722], [4.337, 1.183, 23.762], [8.732, 2.92, 18.053], [8.214, 1.178, 22.294], [6.586, 8.339, 16.582], [4.378, 6.426, 21.808], [0.868, 2.539, 18.775], [9.593, 8.179, 23.767], [6.903, 4.038, 16.279], [7.141, 0.177, 14.974], [4.334, 4.681, 23.768], [6.776, 4.676, 23.818], [4.372, 2.934, 21.808], [7.275, 4.642, 18.079], [5.631, 6.427, 23.393], [7.009, 7.897, 18.48], [2.966, 4.678, 22.292], [9.837, 3.188, 19.79], [9.752, 6.556, 19.674], [4.1, 6.546, 19.572], [7.097, 2.928, 22.004], [10.884, 6.427, 23.389], [3.38, 4.613, 20.157], [8.33, 8.074, 20.178], [3.14, 1.112, 20.156], [5.641, 0.909, 19.834], [9.623, 2.926, 21.81], [10.402, 2.125, 16.875], [7.174, 1.359, 18.73], [8.214, 4.678, 22.293], [4.202, 9.887, 19.575], [9.626, 9.926, 21.809], [1.527, 4.678, 23.815], [5.85, 6.043, 18.498], [9.56, 9.841, 19.502], [1.527, 1.176, 23.82], [6.783, 8.179, 23.819], [7.1, 9.926, 22.001], [5.626, 2.928, 23.391], [2.934, 6.129, 18.03], [6.314, 1.334, 16.938], [7.102, 6.429, 22.007], [5.634, 9.926, 23.392], [1.85, 9.928, 22.005], [4.377, 9.924, 21.81], [0.977, 3.828, 16.573], [9.627, 6.429, 21.807], [0.629, 1.049, 15.3], [2.969, 8.179, 22.293], [2.963, 1.178, 22.294], [8.712, 1.293, 20.164], [10.152, 0.371, 17.924], [1.853, 6.429, 21.999], [3.561, 3.103, 18.021], [10.877, 2.926, 23.393], [7.766, 9.869, 18.515], [8.218, 8.178, 22.294], [1.533, 8.176, 23.816], [0.479, 4.968, 19.483], [10.648, 8.216, 19.102], [3.248, 1.482, 16.001], [0.924, 2.079, 12.704], [1.206, 5.415, 14.324], [5.874, 9.934, 16.096], [10.458, 8.821, 15.945], [5.357, 2.225, 14.275], [9.092, 2.397, 15.233], [2.25, 8.278, 14.59], [3.58, 4.262, 14.632], [4.57, 9.984, 17.645], [5.971, -0.018, 12.251], [4.579, 6.504, 15.691], [1.782, 3.735, 10.128], [10.112, 1.429, 13.847]]}, "run_times": ["melt and quench of 2 cells with the learned potential PET-MAD, 64 runs (159 atoms): 2,963 to 5,869 s each on 4 vCPUs (AMD EPYC, Intel Xeon).", "r²SCAN relaxation, 126 runs (159 atoms): 98 to 1,283 s each on 16 vCPUs (AMD EPYC, Intel Xeon).", "HSE06 single point, 4 runs (159 atoms): 597 to 708 s each on 16 vCPUs (AMD EPYC)."]}